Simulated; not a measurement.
{"fragment": "CH3NH2", "formula": "CH5N", "face": "NbSi₂(10-12)", "about": "Part of a network of reactions for the thermal atomic layer deposition of NbSi2 on itself. The slab was cut from the crystal at rev-vdW-DF2's lattice (a = 4.810, c = 6.607 Å), and is 7.6 Å thick, with its lowest 52% of atoms held and Si outermost. In rev-vdW-DF2 it had the lowest surface energy, by only 1 to 3%, of 24 endings of 6 low-index faces that aren't polar, each in its smallest cell, at chemical potentials midway between those of the film's equilibria with its two neighbouring solids. In rev-vdW-DF2's tests of this slab with Cl, CO and an adatom, a finer k-mesh than the energies' moved an energy of adsorption by up to 0.006 eV (0.5%), a wider cell (where the site was the same) by 0.01 eV (1.0%), and more held layers by 0.03 eV (2.5%), where the percentages are of those energies' mean size.", "method": "Plane-wave PAW DFT. rev-vdW-DF2 made the structures and vibrations, from starts that learned potentials proposed, and r²SCAN+rVV10, optB88-vdW and RPBE are single points on those structures. optB88-vdW is close kin to rev-vdW-DF2, so their agreement shows little, and RPBE has no dispersion, so it binds large fragments too weakly. A star marks what is adsorbed. Each fragment is alone in its cell on a clean face, where a film that grows is crowded and rough. Energies are electronic, with no zero-point energy unless they say so. The slab is Nb27Si60, with its lowest 45 atoms held, in a cell of 1.53 nm² by 25 Å, with a dipole correction. Its k-mesh is 2×2 shifted for structures and 3×3 shifted for energies, which are extrapolated from a Gaussian smearing of 0.2 eV. Each energy had a search for lower electronic states. rev-vdW-DF2's also tested for a magnet, and the other methods have spin only where it found one. Free molecules and solids were relaxed in rev-vdW-DF2 too, in cells and meshes of their own, and each method has one cutoff for them and the slab. Atoms count as bonded within 1.22 times the sum of their covalent radii plus 0.1 Å, and hollows of different stacking aren't told apart. Wavenumbers are with the slab held still, so by the reduced mass the stretch of a bond to one of its atoms is too low, by up to about half where that atom is much the lighter.", "search": "The learned potential PET-MAD relaxed 40 starts, which were made by docking it at random sites. It then tried 16 changes to the lowest. Another learned potential relaxed 96 more starts. DFT relaxed 6 of the proposed structures. Its state came from none of those searches' starts, but from a second search or a saddle's descent.", "known_errors": ["Against 9 binding energies of H, O and small molecules on Ru, Rh and Ir, derived from measurements, the mean absolute error was 0.33 eV (29% of the mean size) in rev-vdW-DF2, 0.49 (43%) in r²SCAN+rVV10, 0.33 (29%) in optB88-vdW and 0.29 (25%) in RPBE. In rev-vdW-DF2, all of them were too strong. RPBE's error is mostly that of NH₃ and two alkanes, which it binds too weakly or not at all. In rev-vdW-DF2, 7 differences between them of over 0.2 eV (0.61 on average) were 25% off, and 100% had the right sign. So rev-vdW-DF2 missed our pass mark (0.2 eV and 25%, with differences under 50% off and 85% right in sign). Trends between faces are barely tested. No measured case had a halogen, a precursor or a large ligand, or was on Mo or a compound.", "A random 75 early fragments were searched again, about three times as hard and from another seed. In rev-vdW-DF2 that found a state over 0.1 eV lower (3% of a mean formation energy) in 6 of them, by at most 0.8 eV. The larger ones among them had had about 50 to 65 starts on PET-MAD, where later ones have 112."], "adsorption_energy_eV": {"reaction": "CH3NH2(g) → CH3NH2*", "rev-vdW-DF2": -1.05, "r²SCAN+rVV10": -1.27, "optB88-vdW": -1.07, "RPBE": -0.42, "range": "0.85 eV, 89% of their mean size (0.22 eV without RPBE)", "signs": "agree"}, "formation_energy_eV": {"reaction": "CH4(g) + NH3(g) → CH3NH2* + H2(g)", "rev-vdW-DF2": -0.01, "r²SCAN+rVV10": -0.12, "optB88-vdW": -0.04, "RPBE": 0.74, "range": "0.86 eV, 378% of their mean size (0.11 eV without RPBE)", "signs": "differ, but only by RPBE's"}, "desorption": {"about": "Whole, by detailed balance with an ideal gas, assuming that every collision sticks with no barrier, on 15 sites a nm². It may react sooner. The adsorbate's atoms vibrate harmonically on a rigid slab, with imaginary modes and those under 50 cm⁻¹ raised to that, which understates the entropy of what is loosely bound.", "°C": [200, 300, 400], "rev-vdW-DF2_zero_point_change_on_adsorbing_eV": 0.09, "free_energy_of_adsorption_at_10_Pa_eV": {"rev-vdW-DF2": [0.25, 0.5, 0.75], "r²SCAN+rVV10": [0.02, 0.27, 0.52], "optB88-vdW": [0.22, 0.47, 0.72]}, "log10_rate_constant_per_s": {"rev-vdW-DF2": [6.8, 8.5, 9.7], "r²SCAN+rVV10": [4.4, 6.5, 8.0], "optB88-vdW": [6.5, 8.3, 9.5], "range": [2.4, 2.0, 1.7]}, "unbound_at_this_structure_or_too_weakly_bound_for_a_rate_in": ["RPBE"]}, "in_rev-vdW-DF2": {"bonded": "N to 1 Nb", "bonds_to_the_slab_Å": {"N5–Nb(s)": [2.38]}, "own_bonds_Å": {"C1–H2": 1.1, "C1–H3": 1.1, "C1–H4": 1.1, "C1–N5": 1.49, "N5–H6": 1.03, "N5–H7": 1.02}, "bader_charge_e": 0.05, "bader_charges_e": {"C1": 0.29, "H2": 0.03, "H3": 0.03, "H4": 0.01, "N5": -1.04, "H6": 0.36, "H7": 0.37}, "work_function_eV": {"clean": 4.98, "with_it": 4.32}, "d_band_centre_of_the_bonded_atoms_when_clean_eV": 0.64, "largest_move_of_a_slab_atom_Å": 0.86, "wavenumbers_cm-1": "86 103 140 192 220 321 542 965 971 1003 1185 1287 1400 1438 1450 1572 2936 3010 3025 3337 3400", "poses_and_their_eV_above_it_on_the_structures_mesh": [["N to 1 Nb", 0.0], ["N to 1 Si", 0.01], ["N to 1 Nb", 0.1]], "structure_Å": "C1 0.00 0.00 2.30; H2 0.61 -0.83 1.92; H3 0.47 0.95 1.99; H4 -0.04 -0.05 3.40; N5 -1.35 -0.09 1.70; H6 -1.95 0.65 2.08; H7 -1.80 -0.97 1.99; Nb(s) -1.73 0.04 -0.65"}, "notes_on_the_results": {"doubts": ["It moves an atom of the slab by 0.86 Å, so it doesn't simply lie on the face as that was cut."]}, "run_times": ["a search for a fragment's poses with the learned potential PET-MAD (94 atoms): 160 s on 16 vCPUs (AMD EPYC).", "relaxations with a learned potential, and not DFT (94 atoms): 14 s on one shared H100.", "rev-vdW-DF2 relaxation of a slab, 7 runs (87 to 94 atoms): 33 to 378 s each on 16 vCPUs (AMD EPYC, Intel Xeon).", "rev-vdW-DF2 single point on a slab, with a search for lower electronic states, 3 runs (87 to 94 atoms): 16 to 392 s each on 16 vCPUs (AMD EPYC).", "r²SCAN+rVV10 single point on a slab, with a search for lower electronic states, 2 runs (87 to 94 atoms): 89 to 421 s each on 16 vCPUs (AMD EPYC, Intel Xeon).", "optB88-vdW single point on a slab, with a search for lower electronic states, 2 runs (87 to 94 atoms): 48 to 74 s each on 16 vCPUs (AMD EPYC, Intel Xeon).", "RPBE single point on a slab, with a search for lower electronic states, 2 runs (87 to 94 atoms): 24 to 60 s each on 16 vCPUs (AMD EPYC, Intel Xeon).", "rev-vdW-DF2 force constants of an adsorbate by finite differences in the DFT code, 2 runs (94 atoms): 323 to 450 s each on 16 vCPUs (AMD EPYC)."]}